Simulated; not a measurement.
{"formula": "GaCrTiO6", "space_group": "P4_2nm", "property": "effective masses", "method": {"name": "r²SCAN+U without spin–orbit coupling or phonons, as the bare bands' conductivity masses, averaged over each edge's carriers at 300 K", "program": "The DFT code and BoltzTraP2 26.3.1", "known_error": "Our tests don't cover masses that fail their checks, or that are from a gap under 0.1 eV."}, "notes": ["These masses can depend strongly on the U, and with the same U two codes differed by a quarter in one of our tests. Real carriers in such a crystal may hop as small polarons, which are left out.", "The remaining notes are on the crystal's structure and ground state.", "r²SCAN+U can choose the wrong magnetic order, or give one to a crystal that really has none."], "caution": "Some of these results are doubtful; see the notes after them.", "values": {"electron_mass_mₑ": null, "hole_mass_mₑ": null}, "structure": {"cell": {"a": 4.483, "c": 8.843}, "sites": [["Ga", "2a", 0, 0, 0], ["Cr", "2a", 0, 0, 0.3315], ["Ti", "2a", 0, 0, 0.6604], ["O", "4c", 0.1941, 0.1941, 0.4967], ["O", "4c", 0.1948, 0.1948, 0.1744], ["O", "4c", 0.2117, 0.2117, 0.8334]], "relaxed_in": "r²SCAN+U (U = 1 eV on Cr and 1.4 eV on Ti)", "starting_structure": "a calculated one from the Alexandria database"}, "ground_state": {"method": "r²SCAN+U", "program": "dft", "energy_above_hull_meV_per_atom": 110, "magnetic_order": "ferromagnetic", "kind_of_order_is_decided_in_this_method": false}, "notes_on_the_results": {"notes": ["Carrier masses, by BoltzTraP2 on the DFT code's bands in r²SCAN+U without spin–orbit coupling, whose gap is 0.06 eV. They are averaged over the carriers in all of a band edge's valleys at 300 K, with one relaxation time. The figures in these notes are only a guide, and aren't given as values.", "Electrons, whose edge lies at M: 3.40 mₑ in the ab plane and 8.23 along c, with a harmonic mean of 4.23. Their density-of-states mass, that of one band with both spins which would hold as many carriers as all their valleys do, is 3.58 mₑ. Two bands of one spin meet at the edge, to within 5 meV. The other spin's edge lies about 1.33 eV higher.", "Holes, whose edge lies at Γ: 1.58 mₑ in the ab plane and 1.62 along c, with a harmonic mean of 1.59. Their density-of-states mass, that of one band with both spins which would hold as many carriers as all their valleys do, is 0.99 mₑ. At the edge's own wavevector, the next band of its spin lies 0.66 eV lower. Among the states within 0.1 eV of the edge, that vertical distance falls to about 0.58 eV. The other spin's edge lies about 0.29 eV lower.", "With a gap under 0.1 eV the masses are unsure, since a slight error in the levels could close it, or change a light mass greatly.", "The remaining notes are on the crystal's structure and ground state.", "The magnetic order is undecided, since the lowest states are too close to rank with confidence.", "The gap depends on the order: in r²SCAN+U and on the same k-points, another state, with opposed spins and no net moment, has a gap of 0.20 eV.", "In our tests on oxides of tetravalent or pentavalent Cr, so narrow a gap in r²SCAN with a U was typically a quarter of HSE06's. So it may be several times too narrow, though the only one that we could set against measurement was too wide."]}, "run_times": {"this_property": ["r²SCAN+U single point with band energies, 7 runs (18 atoms, 512 k-points, spin-polarised): from 23 s (bands at 1 k-point) to 83 s (bands at 320 k-points) on 16 vCPUs (AMD EPYC), summing to 5.4 min.", "BoltzTraP2, band interpolation and Boltzmann transport (18 atoms, 7 bands, 391 irreducible k-points): 16 s on 4 vCPUs (AMD EPYC).", "Together these used 88 vCPU-minutes."]}}